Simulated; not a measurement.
{"material": "amorphous Al₀.₆Ta₀.₄O₁.₉ on Si", "family": "amorphous insulators on silicon, germanium and other cubic channels", "design": {"channel": "Si", "host": "Al", "guest": "Ta", "share": 0.4, "nitrogen": 0}, "what": "one periodic stack of amorphous Al₀.₆Ta₀.₄O₁.₉ and Si(001), with two interfaces", "formula": "Al24Ta16O92Si88", "method": "A stack is periodic, with two abrupt interfaces on Si(001), and has no native oxide, interlayer, hydrogen or fixed charge. The insulator has just enough extra anions to take the electrons of the faces' cut bonds. The insulator was melted and quenched between the faces by the learned potential PET-MAD, with every mass set to 25 u, under restraints that keep the channel whole, its back bonds free of anions, the anions apart and the film unpolarised. Then r²SCAN relaxed it for up to about eight steps at one k-point, with the channel's inner planes held, and lined up the two sides by the potentials at their atoms. The insulator's edges are medians over 6 cells of the glass alone, which PET-MAD quenched and r²SCAN relaxed. They are from PBE0 with 1/ε∞ of exact exchange, in one snapshot of PET-MAD's zero-point and 300 K vibrations. The channel's edges are HSE06's at r²SCAN's lattice, with the valence edge raised as spin–orbit coupling raises r²SCAN's. The code is our DFT code, but for the channel's lattice and spin–orbit shift and the glass's ε∞, which are VASP's.", "check_against_measurements": {"summary": "This method failed its check, against internal photoemission from one group on 12 channels and photoemission from seven groups on silicon. Between channels, a change in the insulator's conduction edge over the channel's valence edge was 0.68 eV off (root mean square), where 0.5 was allowed and predicting no change gives 0.70. A change of insulator was 0.69 eV off for electrons, against 0.64, and 0.87 for holes, against 0.92. Without silica, both were about twice as far off as predicting no change. Against internal photoemission, the conduction edges of insulators other than silica lay 0.5 eV too low on silicon, on average, and 0.5 eV too high on germanium. Barriers for holes were 0.7 eV too high on average, and Al₂O₃'s and HfO₂'s on silicon 0.9 to 2.3 eV too high. Nine of the alloy channels weren't compared, SiGe among them. The channel's gap, which the barrier for electrons subtracts, is unchecked, as are the density, the permittivity and the bonds.", "properties": {}}, "caveats": ["The potential feels no long-range field, and it sets where the ions near the interface end up, and so the interface's dipole. Melting eight pairs again in r²SCAN moved their mean barriers by up to 0.7 eV, and the standard errors leave that out.", "A stack has a gap if r²SCAN gives it over 0.3 eV at its one k-point. The others are averaged in, and the mean is unsound if they are the majority.", "By our own rule, a cell is partly crystallised if its cations' strongest Bragg peak is over half a perfect crystal's. Glassy ones have 0.15 to 0.4 of it, and some lie between.", "The hybrid's gaps of these glasses can miss those of real films by about 2 eV either way. Silica's is 9.9 eV against a measured 8.9 (Afanas'ev and Stesmans, 2000)."], "why_null": "On silicon, melts by this potential put the conduction edges of Al₂O₃, AlN and ZrO₂ 0.9 to 1.7 eV below those from internal photoemission, so such melts' barriers are left null where the cations are mostly Al or mostly Zr.", "against_photoemission": "This very pair wasn't compared. In the check's Al₂O₃ on Si, the insulator's conduction edge over the channel's valence edge is 1.37 eV below the median of 4 series of measurements (whose values span 0.6 eV), and the barrier for holes is 1.87 eV above the median of 6 series of measurements (whose values span 1.0 eV). This design may miss by another amount.", "this_stack": {"electron_barrier_ev": null, "hole_barrier_ev": null, "r2scan_gap_at_one_k_point_ev": 1.144}, "mean_of_all_stacks": {"electron_barrier_ev": null, "hole_barrier_ev": null, "percent_with_a_gap": 70.0}, "partly_crystallised": false, "strongest_bragg_peak_of_the_cations": 0.194, "mean_atom_of_the_channel_faces": {"bonds_to_insulator_anions": 2.0, "bonds_to_insulator_cations": 0.0, "bonds_along_the_face": 0.0, "share_with_under_four_bonds": 0.0}, "largest_force_left_ev_angstrom": 0.624, "quench_ps": 13.8, "structure_from_learned_potential": {"lattice_angstrom": [[10.88, 0.0, 0.0], [0.0, 10.88, 0.0], [0.0, 0.0, 30.308]], "sites_fractional": [["Si", 0.9885, 0.9907, 0.4516], ["Si", 0.2689, 0.2929, 0.4585], ["Si", 0.9657, 0.4681, 0.441], ["Si", 0.2593, 0.7706, 0.4513], ["Si", 0.4736, 0.9758, 0.4513], ["Si", 0.7638, 0.2596, 0.4453], ["Si", 0.4918, 0.4823, 0.4471], ["Si", 0.7803, 0.7866, 0.4474], ["Si", 0.1268, 0.3727, 0.4044], ["Si", 0.3675, 0.1308, 0.4116], ["Si", 0.1228, 0.8779, 0.405], ["Si", 0.3737, 0.6273, 0.4069], ["Si", 0.6248, 0.371, 0.4015], ["Si", 0.8788, 0.1222, 0.4032], ["Si", 0.6265, 0.8838, 0.4051], ["Si", 0.871, 0.6298, 0.4029], ["Si", 0.0034, 0.2471, 0.359], ["Si", 0.2493, 0.005, 0.3614], ["Si", 0.0023, 0.7506, 0.3591], ["Si", 0.2511, 0.5025, 0.3601], ["Si", 0.4947, 0.245, 0.3605], ["Si", 0.7502, 0.0029, 0.3586], ["Si", 0.5018, 0.7506, 0.3609], ["Si", 0.7473, 0.5018, 0.3584], ["Si", 0.125, 0.125, 0.3141], ["Si", 0.375, 0.375, 0.3141], ["Si", 0.125, 0.625, 0.3141], ["Si", 0.375, 0.875, 0.3141], ["Si", 0.625, 0.125, 0.3141], ["Si", 0.875, 0.375, 0.3141], ["Si", 0.625, 0.625, 0.3141], ["Si", 0.875, 0.875, 0.3141], ["Si", 0.0, 0.0, 0.2692], ["Si", 0.25, 0.25, 0.2692], ["Si", 0.0, 0.5, 0.2692], ["Si", 0.25, 0.75, 0.2692], ["Si", 0.5, 0.0, 0.2692], ["Si", 0.75, 0.25, 0.2692], ["Si", 0.5, 0.5, 0.2692], ["Si", 0.75, 0.75, 0.2692], ["Si", 0.125, 0.375, 0.2244], ["Si", 0.375, 0.125, 0.2244], ["Si", 0.125, 0.875, 0.2244], ["Si", 0.375, 0.625, 0.2244], ["Si", 0.625, 0.375, 0.2244], ["Si", 0.875, 0.125, 0.2244], ["Si", 0.625, 0.875, 0.2244], ["Si", 0.875, 0.625, 0.2244], ["Si", 0.0, 0.25, 0.1795], ["Si", 0.25, 0.0, 0.1795], ["Si", 0.0, 0.75, 0.1795], ["Si", 0.25, 0.5, 0.1795], ["Si", 0.5, 0.25, 0.1795], ["Si", 0.75, 0.0, 0.1795], ["Si", 0.5, 0.75, 0.1795], ["Si", 0.75, 0.5, 0.1795], ["Si", 0.125, 0.125, 0.1346], ["Si", 0.375, 0.375, 0.1346], ["Si", 0.125, 0.625, 0.1346], ["Si", 0.375, 0.875, 0.1346], ["Si", 0.625, 0.125, 0.1346], ["Si", 0.875, 0.375, 0.1346], ["Si", 0.625, 0.625, 0.1346], ["Si", 0.875, 0.875, 0.1346], ["Si", 0.9968, 0.9988, 0.091], ["Si", 0.253, 0.2511, 0.0895], ["Si", 0.9969, 0.4996, 0.0875], ["Si", 0.2529, 0.75, 0.0918], ["Si", 0.5006, 0.9964, 0.088], ["Si", 0.7527, 0.2489, 0.0883], ["Si", 0.5011, 0.4969, 0.0904], ["Si", 0.75, 0.7495, 0.0867], ["Si", 0.1251, 0.3701, 0.0439], ["Si", 0.3787, 0.1275, 0.0441], ["Si", 0.1227, 0.8709, 0.0497], ["Si", 0.3765, 0.6249, 0.0478], ["Si", 0.6241, 0.3751, 0.0443], ["Si", 0.8763, 0.1174, 0.0433], ["Si", 0.6165, 0.8661, 0.0397], ["Si", 0.8755, 0.627, 0.0396], ["Si", 0.0306, 0.2149, 0.0005], ["Si", 0.234, 0.0072, 0.0072], ["Si", 0.0314, 0.7358, 0.9987], ["Si", 0.2339, 0.5219, 0.0047], ["Si", 0.5251, 0.23, 0.9975], ["Si", 0.7268, 0.0127, 0.9992], ["Si", 0.5084, 0.7128, 0.9939], ["Si", 0.7259, 0.5154, 0.9982], ["O", 0.03, 0.5189, 0.4867], ["O", 0.6942, 0.3356, 0.886], ["O", 0.1724, 0.557, 0.5572], ["Al", 0.1424, 0.7412, 0.5517], ["O", 0.1853, 0.5036, 0.8005], ["O", 0.5559, 0.2964, 0.6357], ["O", 0.8067, 0.2414, 0.5618], ["O", 0.3789, 0.431, 0.5818], ["Ta", 0.7567, 0.9993, 0.887], ["O", 0.4369, 0.6391, 0.6396], ["O", 0.8403, 0.8469, 0.8759], ["O", 0.3167, 0.0601, 0.8105], ["Al", 0.4688, 0.3292, 0.7306], ["O", 0.7577, 0.9626, 0.9501], ["Ta", 0.875, 0.851, 0.5707], ["O", 0.0517, 0.0657, 0.4925], ["O", 0.862, 0.1255, 0.8902], ["O", 0.4972, 0.2703, 0.9461], ["O", 0.8058, 0.521, 0.5345], ["O", 0.6191, 0.2689, 0.7355], ["O", 0.9613, 0.3643, 0.8773], ["O", 0.9597, 0.6035, 0.7716], ["O", 0.7612, 0.1396, 0.6391], ["O", 0.6215, 0.5019, 0.5823], ["O", 0.3464, 0.2422, 0.8679], ["Ta", 0.3936, 0.8091, 0.7747], ["O", 0.7345, 0.0168, 0.8216], ["Al", 0.9059, 0.7954, 0.6785], ["O", 0.1116, 0.1281, 0.878], ["O", 0.3637, 0.9376, 0.7337], ["O", 0.4937, 0.697, 0.55], ["Al", 0.3249, 0.6065, 0.9201], ["O", 0.7754, 0.4395, 0.9558], ["O", 0.4319, 0.7294, 0.944], ["O", 0.3707, 0.8691, 0.4581], ["O", 0.9027, 0.6304, 0.6787], ["O", 0.9812, 0.1781, 0.6765], ["O", 0.0058, 0.8029, 0.9521], ["Ta", 0.8674, 0.4369, 0.7824], ["Al", 0.9474, 0.7519, 0.9026], ["O", 0.8445, 0.101, 0.754], ["Al", 0.6013, 0.1418, 0.6303], ["O", 0.8466, 0.3916, 0.6416], ["O", 0.272, 0.0401, 0.5592], ["Al", 0.9858, 0.1634, 0.7365], ["O", 0.0282, 0.7057, 0.8512], ["O", 0.8675, 0.3648, 0.4593], ["O", 0.5469, 0.1784, 0.8211], ["Ta", 0.9679, 0.5208, 0.5438], ["O", 0.4808, 0.419, 0.8637], ["Al", 0.4116, 0.7411, 0.5958], ["O", 0.3658, 0.6769, 0.8186], ["O", 0.5749, 0.1146, 0.5725], ["Ta", 0.3284, 0.3921, 0.8295], ["O", 0.2679, 0.5205, 0.874], ["Al", 0.2568, 0.1035, 0.863], ["O", 0.0271, 0.3788, 0.5742], ["O", 0.9869, 0.2615, 0.9536], ["Ta", 0.2164, 0.3927, 0.5651], ["Al", 0.4802, 0.0427, 0.7157], ["O", 0.5687, 0.5275, 0.4896], ["O", 0.6383, 0.5546, 0.6682], ["Ta", 0.8812, 0.2384, 0.6157], ["O", 0.3988, 0.1789, 0.7328], ["Al", 0.1501, 0.383, 0.75], ["O", 0.5091, 0.01, 0.5015], ["Al", 0.0819, 0.8866, 0.7581], ["O", 0.477, 0.706, 0.7361], ["Al", 0.4983, 0.6057, 0.6928], ["O", 0.0588, 0.8955, 0.557], ["O", 0.8888, 0.8805, 0.4673], ["Ta", 0.6859, 0.1709, 0.779], ["Al", 0.0294, 0.6223, 0.7183], ["O", 0.3132, 0.4955, 0.9603], ["Al", 0.9956, 0.2138, 0.8991], ["O", 0.779, 0.3024, 0.8051], ["O", 0.4425, 0.4493, 0.6918], ["O", 0.2237, 0.2804, 0.7915], ["O", 0.0415, 0.1388, 0.5955], ["O", 0.6181, 0.6144, 0.9821], ["Al", 0.7902, 0.5094, 0.6755], ["O", 0.4351, 0.905, 0.5955], ["O", 0.1339, 0.6271, 0.9884], ["Ta", 0.5394, 0.2672, 0.8852], ["O", 0.2185, 0.2969, 0.6195], ["O", 0.248, 0.737, 0.8947], ["Al", 0.2593, 0.1371, 0.7622], ["O", 0.0482, 0.789, 0.7108], ["O", 0.1348, 0.1096, 0.9902], ["O", 0.9837, 0.6889, 0.5619], ["O", 0.9416, 0.8643, 0.7866], ["O", 0.1073, 0.0503, 0.7521], ["O", 0.9073, 0.8734, 0.6293], ["Ta", 0.1474, 0.1741, 0.6536], ["Al", 0.4722, 0.0276, 0.8404], ["Ta", 0.7676, 0.9079, 0.7681], ["O", 0.7445, 0.7406, 0.574], ["O", 0.3578, 0.9834, 0.8845], ["O", 0.2918, 0.9253, 0.9687], ["O", 0.2005, 0.742, 0.4986], ["Al", 0.2764, 0.9364, 0.6057], ["O", 0.1297, 0.5035, 0.7134], ["Al", 0.8926, 0.7094, 0.8123], ["O", 0.6999, 0.1844, 0.4846], ["Ta", 0.6437, 0.6252, 0.5351], ["O", 0.2203, 0.0205, 0.6503], ["O", 0.1813, 0.244, 0.7113], ["Ta", 0.2001, 0.6545, 0.8335], ["Ta", 0.8297, 0.4576, 0.8947], ["O", 0.4231, 0.4085, 0.7792], ["O", 0.7988, 0.9908, 0.5491], ["O", 0.6299, 0.125, 0.9921], ["O", 0.3839, 0.3876, 0.4637], ["Al", 0.3336, 0.8594, 0.9203], ["O", 0.7409, 0.7587, 0.7946], ["O", 0.7846, 0.4631, 0.7322], ["Ta", 0.5104, 0.4535, 0.6239], ["O", 0.617, 0.0159, 0.7488], ["O", 0.2474, 0.7776, 0.5951], ["O", 0.7135, 0.7293, 0.4898], ["Al", 0.1043, 0.0504, 0.5469], ["O", 0.8827, 0.6101, 0.914], ["O", 0.2222, 0.2958, 0.5122], ["Al", 0.4505, 0.0202, 0.5539], ["O", 0.9952, 0.3213, 0.7613], ["O", 0.2003, 0.7981, 0.7858], ["O", 0.4998, 0.8876, 0.8129], ["O", 0.5134, 0.0497, 0.6618], ["O", 0.7921, 0.8604, 0.71], ["O", 0.8223, 0.5408, 0.8338], ["Al", 0.7117, 0.1268, 0.5376], ["O", 0.5855, 0.0667, 0.8881]]}, "structure_after_r2scan": {"lattice_angstrom": [[10.88, 0.0, 0.0], [0.0, 10.88, 0.0], [0.0, 0.0, 30.308]], "sites_fractional": [["Si", 0.9919, 0.9867, 0.4516], ["Si", 0.2745, 0.2914, 0.4576], ["Si", 0.9692, 0.4662, 0.4403], ["Si", 0.2652, 0.768, 0.4502], ["Si", 0.4763, 0.9751, 0.4508], ["Si", 0.7691, 0.2557, 0.4456], ["Si", 0.4969, 0.4801, 0.4472], ["Si", 0.7828, 0.7839, 0.4469], ["Si", 0.1303, 0.3714, 0.4042], ["Si", 0.3704, 0.1294, 0.4113], ["Si", 0.1262, 0.8752, 0.4052], ["Si", 0.3787, 0.625, 0.4072], ["Si", 0.6281, 0.3679, 0.4024], ["Si", 0.8825, 0.1196, 0.4035], ["Si", 0.6291, 0.883, 0.4053], ["Si", 0.8737, 0.6283, 0.4031], ["Si", 0.0043, 0.2469, 0.3588], ["Si", 0.25, 0.0044, 0.3611], ["Si", 0.003, 0.7508, 0.3589], ["Si", 0.2533, 0.5028, 0.36], ["Si", 0.4959, 0.2458, 0.3603], ["Si", 0.7515, 0.0028, 0.3584], ["Si", 0.503, 0.7507, 0.3606], ["Si", 0.748, 0.5008, 0.3586], ["Si", 0.125, 0.125, 0.3141], ["Si", 0.375, 0.375, 0.3141], ["Si", 0.125, 0.625, 0.3141], ["Si", 0.375, 0.875, 0.3141], ["Si", 0.625, 0.125, 0.3141], ["Si", 0.875, 0.375, 0.3141], ["Si", 0.625, 0.625, 0.3141], ["Si", 0.875, 0.875, 0.3141], ["Si", 0.0, 0.0, 0.2692], ["Si", 0.25, 0.25, 0.2692], ["Si", 0.0, 0.5, 0.2692], ["Si", 0.25, 0.75, 0.2692], ["Si", 0.5, 0.0, 0.2692], ["Si", 0.75, 0.25, 0.2692], ["Si", 0.5, 0.5, 0.2692], ["Si", 0.75, 0.75, 0.2692], ["Si", 0.125, 0.375, 0.2244], ["Si", 0.375, 0.125, 0.2244], ["Si", 0.125, 0.875, 0.2244], ["Si", 0.375, 0.625, 0.2244], ["Si", 0.625, 0.375, 0.2244], ["Si", 0.875, 0.125, 0.2244], ["Si", 0.625, 0.875, 0.2244], ["Si", 0.875, 0.625, 0.2244], ["Si", 0.0, 0.25, 0.1795], ["Si", 0.25, 0.0, 0.1795], ["Si", 0.0, 0.75, 0.1795], ["Si", 0.25, 0.5, 0.1795], ["Si", 0.5, 0.25, 0.1795], ["Si", 0.75, 0.0, 0.1795], ["Si", 0.5, 0.75, 0.1795], ["Si", 0.75, 0.5, 0.1795], ["Si", 0.125, 0.125, 0.1346], ["Si", 0.375, 0.375, 0.1346], ["Si", 0.125, 0.625, 0.1346], ["Si", 0.375, 0.875, 0.1346], ["Si", 0.625, 0.125, 0.1346], ["Si", 0.875, 0.375, 0.1346], ["Si", 0.625, 0.625, 0.1346], ["Si", 0.875, 0.875, 0.1346], ["Si", 0.994, 0.0038, 0.0901], ["Si", 0.2498, 0.2525, 0.0883], ["Si", 0.9964, 0.4999, 0.0881], ["Si", 0.2493, 0.7554, 0.0917], ["Si", 0.4959, 0.0002, 0.0878], ["Si", 0.7522, 0.2485, 0.0878], ["Si", 0.5016, 0.496, 0.0908], ["Si", 0.7489, 0.7502, 0.0882], ["Si", 0.1193, 0.372, 0.0422], ["Si", 0.3726, 0.1289, 0.0414], ["Si", 0.1212, 0.8799, 0.0484], ["Si", 0.3747, 0.6261, 0.0502], ["Si", 0.6233, 0.3733, 0.0437], ["Si", 0.8748, 0.1221, 0.0399], ["Si", 0.6156, 0.8683, 0.0421], ["Si", 0.8746, 0.6282, 0.0418], ["Si", 0.0193, 0.2296, 0.9937], ["Si", 0.2202, 0.0199, 0.0026], ["Si", 0.0295, 0.7362, 0.0016], ["Si", 0.2334, 0.5248, 0.0069], ["Si", 0.5282, 0.2249, 0.9973], ["Si", 0.7268, 0.0061, 0.999], ["Si", 0.51, 0.715, 0.9988], ["Si", 0.7253, 0.5192, 0.0004], ["O", 0.0363, 0.5124, 0.4867], ["O", 0.7273, 0.2975, 0.895], ["O", 0.1841, 0.5489, 0.5563], ["Al", 0.1573, 0.7301, 0.5513], ["O", 0.2036, 0.4903, 0.8065], ["O", 0.569, 0.2862, 0.6353], ["O", 0.8156, 0.2376, 0.5662], ["O", 0.3883, 0.4252, 0.5848], ["Ta", 0.7714, 0.9683, 0.8877], ["O", 0.4571, 0.6331, 0.6412], ["O", 0.851, 0.8029, 0.8751], ["O", 0.3352, 0.0468, 0.8106], ["Al", 0.4818, 0.32, 0.7311], ["O", 0.7584, 0.9442, 0.9506], ["Ta", 0.8924, 0.844, 0.573], ["O", 0.0541, 0.0581, 0.4938], ["O", 0.8869, 0.0845, 0.8917], ["O", 0.5039, 0.2657, 0.9454], ["O", 0.8164, 0.5148, 0.5353], ["O", 0.6332, 0.2613, 0.7352], ["O", 0.9759, 0.3288, 0.8616], ["O", 0.9676, 0.5948, 0.7826], ["O", 0.7717, 0.1267, 0.6421], ["O", 0.634, 0.4989, 0.5848], ["O", 0.3637, 0.2308, 0.8686], ["Ta", 0.4073, 0.8019, 0.7755], ["O", 0.7491, 0.9985, 0.8228], ["Al", 0.9207, 0.7783, 0.6817], ["O", 0.131, 0.1086, 0.8779], ["O", 0.3727, 0.9298, 0.7339], ["O", 0.5088, 0.6926, 0.5521], ["Al", 0.3402, 0.6026, 0.9237], ["O", 0.7752, 0.4562, 0.9555], ["O", 0.4359, 0.7328, 0.9483], ["O", 0.3742, 0.8679, 0.4585], ["O", 0.9111, 0.6153, 0.6865], ["O", 0.9951, 0.1654, 0.6789], ["O", 0.996, 0.7962, 0.9541], ["Ta", 0.8886, 0.4182, 0.7958], ["Al", 0.9703, 0.7212, 0.9055], ["O", 0.8557, 0.0908, 0.7549], ["Al", 0.6131, 0.1311, 0.6308], ["O", 0.8596, 0.377, 0.6489], ["O", 0.2814, 0.0379, 0.5589], ["Al", 0.9992, 0.1531, 0.739], ["O", 0.0512, 0.7041, 0.8531], ["O", 0.8705, 0.3641, 0.4587], ["O", 0.5628, 0.161, 0.8217], ["Ta", 0.9791, 0.5146, 0.5439], ["O", 0.5165, 0.3958, 0.8609], ["Al", 0.4267, 0.7357, 0.5978], ["O", 0.3833, 0.672, 0.8191], ["O", 0.5897, 0.1033, 0.5732], ["Ta", 0.3542, 0.3796, 0.8317], ["O", 0.3075, 0.5149, 0.8754], ["Al", 0.277, 0.0922, 0.8633], ["O", 0.0403, 0.3753, 0.5761], ["O", 0.9763, 0.2829, 0.943], ["Ta", 0.2266, 0.3849, 0.5658], ["Al", 0.4907, 0.0312, 0.7157], ["O", 0.5748, 0.5217, 0.4907], ["O", 0.6539, 0.537, 0.6742], ["Ta", 0.8908, 0.2278, 0.62], ["O", 0.414, 0.1691, 0.7332], ["Al", 0.1624, 0.368, 0.7541], ["O", 0.5129, 0.0104, 0.501], ["Al", 0.0962, 0.8769, 0.7608], ["O", 0.4892, 0.699, 0.7365], ["Al", 0.5127, 0.5945, 0.6948], ["O", 0.0805, 0.8908, 0.5608], ["O", 0.8906, 0.8778, 0.4674], ["Ta", 0.6968, 0.1603, 0.7784], ["Al", 0.0327, 0.6087, 0.7278], ["O", 0.3122, 0.4935, 0.9627], ["Al", 0.0077, 0.1926, 0.8922], ["O", 0.7835, 0.2852, 0.8077], ["O", 0.4523, 0.4393, 0.6921], ["O", 0.245, 0.2695, 0.7931], ["O", 0.0505, 0.1315, 0.5977], ["O", 0.6178, 0.6179, 0.9846], ["Al", 0.8035, 0.4898, 0.6856], ["O", 0.4404, 0.9001, 0.5949], ["O", 0.137, 0.6332, 0.9908], ["Ta", 0.5693, 0.2498, 0.8874], ["O", 0.2306, 0.2842, 0.6201], ["O", 0.2609, 0.7281, 0.8964], ["Al", 0.2753, 0.1263, 0.7629], ["O", 0.0584, 0.7739, 0.716], ["O", 0.122, 0.1228, 0.9821], ["O", 0.9971, 0.6843, 0.5601], ["O", 0.9546, 0.8637, 0.7891], ["O", 0.1215, 0.04, 0.7537], ["O", 0.9267, 0.8532, 0.6319], ["Ta", 0.1609, 0.1629, 0.6548], ["Al", 0.4913, 0.0135, 0.8412], ["Ta", 0.7773, 0.8974, 0.768], ["O", 0.7613, 0.7361, 0.573], ["O", 0.3779, 0.9715, 0.8845], ["O", 0.2756, 0.936, 0.9639], ["O", 0.207, 0.7365, 0.4976], ["Al", 0.2784, 0.9258, 0.603], ["O", 0.1363, 0.4938, 0.7208], ["Al", 0.9092, 0.7226, 0.8186], ["O", 0.7147, 0.1809, 0.487], ["Ta", 0.6551, 0.6183, 0.535], ["O", 0.2293, 0.008, 0.6496], ["O", 0.1943, 0.2336, 0.7131], ["Ta", 0.2202, 0.6451, 0.8363], ["Ta", 0.8734, 0.4237, 0.9036], ["O", 0.4404, 0.4002, 0.7795], ["O", 0.8195, 0.9882, 0.5527], ["O", 0.6295, 0.1167, 0.9886], ["O", 0.3882, 0.3868, 0.4644], ["Al", 0.3394, 0.856, 0.9223], ["O", 0.7583, 0.7462, 0.7938], ["O", 0.8126, 0.4472, 0.7426], ["Ta", 0.5234, 0.4446, 0.6253], ["O", 0.6286, 0.0041, 0.7481], ["O", 0.2618, 0.7634, 0.5951], ["O", 0.7166, 0.7242, 0.4894], ["Al", 0.1131, 0.047, 0.5473], ["O", 0.9642, 0.5628, 0.9167], ["O", 0.2299, 0.2907, 0.5124], ["Al", 0.4594, 0.0162, 0.554], ["O", 0.011, 0.3029, 0.7669], ["O", 0.2145, 0.7877, 0.7878], ["O", 0.5204, 0.8765, 0.8121], ["O", 0.5242, 0.0396, 0.662], ["O", 0.8074, 0.8534, 0.7101], ["O", 0.8258, 0.506, 0.848], ["Al", 0.728, 0.1213, 0.5395], ["O", 0.6066, 0.048, 0.8883]]}, "definitions": "The barrier for holes is the channel's valence edge less the insulator's, and that for electrons is the insulator's conduction edge less the channel's. By our own rule, the glass's valence edge passes over one filled level for every 20 anions, which in oxides usually puts it 0.2 to 0.7 eV under the highest, and with nitrogen can put it further. Its conduction edge passes over up to as many empty levels that are spread over fewer than ten atoms.", "run_times": ["r²SCAN and HSE06 on the channel's crystal in our DFT code (8 atoms): 26 s on 16 vCPUs (Intel Xeon).", "melt, quench and vibrations of the glass with PET-MAD, 6 runs (110 atoms): 2,132 to 2,252 s each on 4 vCPUs (AMD EPYC).", "r²SCAN relaxation of the glass in our DFT code, 6 runs (110 atoms): 205 to 323 s each on 16 vCPUs (AMD EPYC, Intel Xeon).", "levels of the glass in our DFT code, once with HSE06 and twice with dielectric-dependent PBE0, 6 runs (110 atoms): 183 to 778 s each on 16 vCPUs (AMD EPYC, Intel Xeon).", "melt and quench of the insulator on the channel with PET-MAD, 10 runs (220 atoms): 683 to 1,716 s each on 16 vCPUs (AMD EPYC, Intel Xeon).", "r²SCAN relaxation of the stack in our DFT code, 10 runs (220 atoms): 88 to 521 s each on 16 vCPUs (AMD EPYC, Intel Xeon)."]}